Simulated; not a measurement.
{"formula": "LiFeP3O9", "space_group": "P2_12_12_1", "property": "orbital make-up of the electronic states", "method": {"name": "r²SCAN+U (U = 2.5 eV on Fe), with Löwdin's projections of the states", "program": "our DFT code", "known_error": "In our tests on eleven compounds of Cr to Ni, VASP's U, which acts on other orbitals than our DFT code's, gave the d states 1 to 9 points more of the valence edge, in one made the lowest empty state another band's, and moved the d states' centre up by up to 0.4 eV and the anion's p down by up to 0.6 in the five where those were compared, while another choice of orbitals often changes a share by 10 to 60% of itself."}, "notes": ["Our DFT code projects the states on free atoms' orbitals, made orthogonal by Löwdin's method, and our own script averages over energy, so counts and shares are approximate.", "A shell's centre is the mean energy of the middle 80% of its filled states, over all its element's atoms, and its marks are the means around their 10% and 90% points. Its count includes its share of the bonds, so a formally empty shell has one too.", "Energies are from the valence-band top, and states are counted down to −12 eV. A shell may have gaps between its marks, so its centre is a mean and needn't be a level. Weight in a distant band can pull a mark far out, and the centre too.", "The U lowers the filled states of the shell that it acts on and raises the empty ones, so these figures depend on its size.", "The shares of the highest filled and the lowest empty state are means over any states that are degenerate with them. Those within 0.3 eV can differ, since a flatter band nearby can outweigh that state.", "The rest of the states lies in shells that aren't named, such as most elements' outer s, or in no orbital, as between the atoms. Most metals' empty p shells aren't projected on, so their neighbours' counts and shares take in part of that weight.", "The remaining notes are on the crystal's structure and ground state.", "In our tests on oxides, the gap in r²SCAN with a U missed measured ones by 0.5 eV on average, and was about as often too wide as too narrow.", "r²SCAN+U can choose the wrong magnetic order, or give one to a crystal that really has none."], "caution": "Some of these results are doubtful; see the notes after them.", "values": {"filled_shells": {"Fe 3d": {"electrons_per_atom": 6.1, "centre_eV": -3.26, "lower_mark_eV": -6.3, "upper_mark_eV": -0.3}, "P 3p": {"electrons_per_atom": 1.0, "centre_eV": -7.49, "lower_mark_eV": -10.7, "upper_mark_eV": -4.0}, "O 2p": {"electrons_per_atom": 4.9, "centre_eV": -5.13, "lower_mark_eV": -8.5, "upper_mark_eV": -3.0}}, "shares_within_0.3_eV_of_the_valence_band_top_percent": {"Fe 3d": 92, "O 2p": 6, "P 3p": 1, "the rest": 1}, "shares_within_0.3_eV_of_the_conduction_band_bottom_percent": {"Fe 3d": 95, "O 2p": 2, "P 3p": 1, "the rest": 2}, "shares_of_the_highest_filled_state_percent": {"Fe 3d": 90, "O 2p": 8, "the rest": 1}, "shares_of_the_lowest_empty_state_percent": {"Fe 3d": 94, "P 3p": 2, "O 2p": 2, "the rest": 3}, "other_spins_edge_below_the_valence_band_top_eV": 1.65, "other_spins_edge_above_the_conduction_band_bottom_eV": 0.38, "top_and_bottom_have_opposite_spins": false}, "structure": {"cell": {"a": 8.352, "b": 8.65, "c": 8.751}, "sites": [["Li", "4a", 0.1542, 0.1239, 0.1151], ["Fe", "4a", 0.1266, 0.8562, 0.3404], ["P", "4a", 0.0308, 0.3214, 0.8165], ["P", "4a", 0.1856, 0.4773, 0.3126], ["P", "4a", 0.2009, 0.8086, 0.9373], ["O", "4a", 0.0378, 0.7725, 0.8459], ["O", "4a", 0.088, 0.6086, 0.3706], ["O", "4a", 0.102, 0.8749, 0.5835], ["O", "4a", 0.1194, 0.3836, 0.1829], ["O", "4a", 0.1352, 0.1946, 0.8769], ["O", "4a", 0.1409, 0.4638, 0.7641], ["O", "4a", 0.1589, 0.8641, 0.0927], ["O", "4a", 0.1912, 0.0952, 0.3403], ["O", "4a", 0.2276, 0.3631, 0.4513]], "relaxed_in": "r²SCAN+U (U = 2.5 eV on Fe)", "starting_structure": "a calculated one from the Materials Project"}, "ground_state": {"method": "r²SCAN+U", "program": "our DFT code", "energy_above_hull_meV_per_atom": 0, "magnetic_order": "ferromagnetic", "kind_of_order_is_decided_in_this_method": false}, "notes_on_the_results": {"notes": ["What a shell has below the lowest energy that is counted, as in the 2s bands of N, O and F, is left out, so its count can be short. That limit may run through a band here, so the marks and centres of P 3p may depend on it.", "The remaining notes are on the crystal's structure and ground state.", "The magnetic order is undecided, since the lowest states are too close to rank with confidence.", "The gap depends on the order: in r²SCAN+U and on the same k-points, another state, with opposed spins and no net moment, has a gap that is 0.07 eV wider.", "The electrons with a U may settle in several states, and this is the lowest that a search found in this cell."]}, "run_times": {"this_property": ["Our DFT code, r²SCAN+U single point with density of states (56 atoms, 3×3×3 k-mesh, 7×7×7 k-mesh for the density of states, spin-polarised): 9.8 min on 16 vCPUs (AMD EPYC)."]}}